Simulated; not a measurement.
{"formula": "Hf2FeSi2", "space_group": "P4/mbm", "property": "Bader charges", "method": {"name": "r²SCAN, with Bader's analysis of the density", "program": "our DFT code", "known_error": "In our tests on over 100 crystals, our DFT code's and VASP's mean charges of an element differed by 0.01 e in the median, and by about 0.3 e at most, in perchlorates, where our DFT code's match a calculation with all the electrons."}, "notes": ["A Bader charge is not an oxidation state: in a salt it's usually smaller, and in an alloy it also counts how the atoms share the space.", "Our own script averages the atoms' charges, and gives any maximum of the density on a bond between two like atoms of a non-metal or metalloid to those atoms.", "Electrons between the atoms, as in an electride, count as an atom's unless the density has a maximum there.", "The values leave out spin–orbit coupling.", "The remaining notes are on the crystal's structure and ground state.", "r²SCAN puts the magnetic metals Cr, Fe and Co too low in energy beside many of their compounds, so one that has been made can seem unstable, most of all where that element is among its competing phases.", "r²SCAN can give a metal moments that are too large, or that the real one lacks, and can choose the wrong order."], "structure": {"cell": {"a": 6.349, "c": 3.93}, "sites": [["Hf", "4g", 0.1741, 0.6741, 0], ["Fe", "2b", 0, 0, 0.5], ["Si", "4h", 0.3686, 0.8686, 0.5]], "relaxed_in": "r²SCAN", "starting_structure": "a calculated one from the Alexandria database"}, "values": {"mean_charges_e": {"Hf": 1.43, "Fe": -0.27, "Si": -1.3}, "mean_basin_volumes_Å3": {"Hf": 14.1, "Fe": 15.0, "Si": 18.0}}, "ground_state": {"method": "r²SCAN", "program": "our DFT code", "energy_above_hull_meV_per_atom": 49, "magnetic_order": "antiferromagnetic"}, "notes_on_the_results": {"notes": ["The remaining notes are on the crystal's structure and ground state.", "Another structure of this formula, one from Alexandria in space group C2/m, lies 41 meV per atom below the crystal."]}, "run_times": {"this_property": ["Our DFT code, r²SCAN single point with Bader charges (10 atoms, 576 k-points, spin-polarised): 45 s on 16 vCPUs (Intel Xeon)."]}}